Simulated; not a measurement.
{"formula": "Sc(H2PO4)3", "space_group": "R3c", "property": "dielectric response", "method": {"name": "r²SCAN perturbation theory, at 0 K", "program": "dft", "known_error": "In our tests against measurements, in r²SCAN, electronic permittivities under 5, in transition metals' compounds, were typically 10% off (4 crystals), and static ones under 20 were 4% off (85, mostly measured at room temperature), but no tested crystal was molecular or hydrogen-bonded."}, "notes": ["Harmonic stretches of bonds to H lie several per cent above the real ones.", "Any group that turns in the real crystal, and would add to the static permittivity, is held here in one orientation.", "The indices and the reflectance, at normal incidence, hold well below the gap and above the vibrations, and the polarisability is by Clausius and Mossotti's relation. A single permittivity is a mean over directions, and the single index and the reflectance follow from the mean electronic permittivity. The principal indices are listed lowest first, and the birefringence is their spread.", "Tensors have x along a and y in the plane of a and b, and a Born tensor is that of the atom at its site's listed position, with a row for each direction of the field. An element's sites are numbered in the structure's order.", "The listed frequencies are harmonic, at Γ and transverse, with each degenerate set given once. Stability away from Γ wasn't calculated.", "The static permittivity is for a cell that keeps its shape, so it leaves out any part from a piezoelectric strain.", "The remaining notes are on the crystal's structure and ground state.", "The gap in r²SCAN is typically 20 to 30% too narrow, by our tests."], "values": {"static_permittivity": 5.15, "electronic_permittivity": 2.33, "ionic_permittivity": 2.82, "refractive_index": 1.53, "principal_refractive_indices": [1.516, 1.516, 1.548], "birefringence": 0.032, "reflectance_below_the_gap": 0.044, "electronic_polarisability_Å3_per_formula_unit": 19.0, "static_permittivity_tensor": [[5.25, 0, 0], [0, 5.25, 0], [0, 0, 4.94]], "electronic_permittivity_tensor": [[2.3, 0, 0], [0, 2.3, 0], [0, 0, 2.4]], "born_charges_e": [{"site": "Sc", "mean": 4.19, "tensor": [[4.15, 0.36, 0], [-0.36, 4.15, 0], [0, 0, 4.28]]}, {"site": "H1", "mean": 0.62, "tensor": [[0.38, -0.06, -0.2], [-0.08, 0.33, 0.23], [-0.17, 0.01, 1.16]]}, {"site": "H2", "mean": 0.63, "tensor": [[0.87, 0.26, 0.37], [0.27, 0.59, 0.21], [0.18, 0.11, 0.41]]}, {"site": "P", "mean": 3.55, "tensor": [[3.38, 0.03, 0], [0.03, 3.64, 0.69], [0.06, 0.42, 3.63]]}, {"site": "O1", "mean": -1.34, "tensor": [[-0.84, 0.24, 0.1], [0.27, -1.83, -0.23], [0.08, -0.24, -1.34]]}, {"site": "O2", "mean": -1.77, "tensor": [[-1.39, 0.56, 0.54], [0.54, -1.99, -0.98], [0.54, -0.95, -1.92]]}, {"site": "O3", "mean": -1.74, "tensor": [[-1.34, -0.53, -0.53], [-0.52, -1.99, -1.0], [-0.53, -0.97, -1.89]]}, {"site": "O4", "mean": -1.35, "tensor": [[-1.73, -0.24, 0.34], [-0.26, -0.84, 0.04], [0.34, 0.05, -1.48]]}], "infrared_active_frequencies_cm-1": [49, 53, 73, 85, 90, 92, 94, 104, 128, 137, 157, 162, 171, 197, 202, 259, 295, 312, 320, 321, 327, 335, 368, 391, 415, 477, 481, 489, 512, 519, 523, 526, 541, 546, 575, 582, 607, 619, 623, 677, 880, 882, 886, 901, 909, 938, 1117, 1117, 1132, 1139, 1153, 1187, 1200, 1209, 1215, 1233, 1258, 1260, 3380, 3380, 3436, 3443, 3463, 3494], "permittivity_that_each_adds": [0.12, 0.0, 0.05, 0.0, 0.02, 0.01, 0.01, 0.05, 0.07, 0.01, 0.08, 0.01, 0.1, 0.12, 0.01, 0.12, 0.0, 0.42, 0.0, 0.51, 0.06, 0.0, 0.1, 0.01, 0.02, 0.09, 0.04, 0.02, 0.0, 0.01, 0.01, 0.0, 0.0, 0.06, 0.0, 0.05, 0.01, 0.09, 0.0, 0.0, 0.07, 0.0, 0.0, 0.04, 0.05, 0.0, 0.02, 0.01, 0.04, 0.01, 0.03, 0.0, 0.0, 0.06, 0.02, 0.04, 0.04, 0.02, 0.01, 0.02, 0.0, 0.0, 0.01, 0.01], "other_optical_frequencies_cm-1": [83, 105, 138, 169, 176, 283, 303, 324, 387, 489, 518, 546, 628, 672, 884, 934, 1133, 1157, 1201, 1371, 3424, 3483], "highest_polar_longitudinal_frequency_cm-1": 3508}, "structure": {"cell": {"a": 8.3, "c": 26.02}, "sites": [["Sc", "6a", 0, 0, -0.0006], ["H", "18b", -0.0162, 0.4967, 0.019], ["H", "18b", 0.0526, 0.2615, 0.7622], ["P", "18b", 0.0105, 0.3314, 0.5836], ["O", "18b", 0.0327, 0.5022, 0.9498], ["O", "18b", 0.0541, 0.2285, 0.544], ["O", "18b", 0.1604, 0.4371, 0.622], ["O", "18b", 0.1798, 0.3813, 0.8889]], "relaxed_in": "r²SCAN", "starting_structure": "a calculated one from the Materials Project"}, "ground_state": {"method": "r²SCAN", "program": "dft", "energy_above_hull_meV_per_atom": 0, "magnetic_order": "none"}, "notes_on_the_results": {"notes": ["Of the 2.82 that the ions add to the mean permittivity, 0.51 comes from the vibration at 321 cm⁻¹ (kinetic energy 58% O and 37% Sc) and 0.42 from that at 312 cm⁻¹ (52% Sc and 45% O). The lowest vibration that adds 0.1 or more is at 49 cm⁻¹ (76% O and 17% P), and adds 0.12. The polar vibrations' mean frequency, weighted by what each adds and taken over inverse squares, is 171 cm⁻¹.", "The lowest optical vibration's kinetic energy is 76% O and 17% P, and the highest one's 94% H."]}, "run_times": {"this_property": ["r²SCAN DFPT Γ-point phonons, permittivity and Born charges with their ground state (44 atoms, 25 k-points, further k-points of its own for the field's response): 2.1 min on 16 vCPUs (Intel Xeon)."]}}